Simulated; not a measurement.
{"formula": "BaRu2B2", "space_group": "I4/mmm", "property": "orbital make-up of the electronic states", "method": {"name": "r²SCAN, with Löwdin's projections of the states", "program": "our DFT code", "known_error": "In our tests on 61 crystals, our DFT code and VASP agreed within 0.05 eV on a centre and 1 point on a share nine times in ten, but another choice of orbitals often changes a share by 10 to 60% of itself, and typically moves a centre by 0.1 eV, or by 0.3 for an early metal's d and 0.7 for a metal's p."}, "notes": ["Our DFT code projects the states on free atoms' orbitals, made orthogonal by Löwdin's method, and our own script averages over energy, so counts and shares are approximate.", "A shell's centre is the mean energy of the middle 80% of its filled states, over all its element's atoms, and its marks are the means around their 10% and 90% points. Its count includes its share of the bonds, so a formally empty shell has one too.", "Energies are from the Fermi level, and states are counted down to −12 eV, or −17 for Ba 5p and B 2p. A shell may have gaps between its marks, so its centre is a mean and needn't be a level. Weight in a distant band can pull a mark far out, and the centre too.", "Densities of states are of both spins, and are converged to about 5%, except beside narrow peaks and in dips. Those at the Fermi level are averaged over about 0.1 eV, so beside a steep edge they take in its tail.", "The rest of the states lies in shells that aren't named, such as most elements' outer s, or in no orbital, as between the atoms. Most metals' empty p shells aren't projected on, so their neighbours' counts and shares take in part of that weight.", "The empty d shell of Ba is projected on for the shares, and not for the counts.", "The d shell of Ba is wide enough to take in part of the neighbours' states, so its weight at the Fermi level can be too high.", "These states are calculated without spin–orbit coupling, which would split Ba 5p."], "values": {"filled_shells": {"Ba 5p": {"electrons_per_atom": 6.0, "centre_eV": -13.78, "lower_mark_eV": -14.1, "upper_mark_eV": -13.2}, "Ru 4d": {"electrons_per_atom": 7.4, "centre_eV": -2.7, "lower_mark_eV": -5.8, "upper_mark_eV": -0.7}, "B 2p": {"electrons_per_atom": 2.4, "centre_eV": -3.36, "lower_mark_eV": -5.5, "upper_mark_eV": -1.6}}, "states_at_the_fermi_level_per_eV_per_atom": 0.48, "mean_states_per_eV_per_atom_in_ranges_from_the_fermi_level": {"−1.5 to 0 eV": 0.69, "−0.3 to 0 eV": 0.35, "0 to 0.3 eV": 0.5, "0 to 1.5 eV": 0.37}, "shares_at_the_fermi_level_percent": {"Ru 4d": 62, "Ba 5d": 17, "B 2p": 11, "the rest": 10}, "states_at_the_fermi_level_per_eV_per_atom_of_its_element": {"Ba 5d": 0.4, "Ru 4d": 0.75, "B 2p": 0.13}}, "structure": {"cell": {"a": 4.039, "c": 11.083}, "sites": [["Ba", "2a", 0, 0, 0], ["Ru", "4d", 0, 0.5, 0.25], ["B", "4e", 0, 0, 0.3001]], "relaxed_in": "r²SCAN", "starting_structure": "a calculated one, made by putting other elements into a structure from the Materials Project or the Crystallography Open Database and relaxing it with the learned potential PET-OMat"}, "ground_state": {"method": "r²SCAN", "program": "our DFT code", "energy_above_hull_meV_per_atom": 0, "magnetic_order": "none"}, "notes_on_the_results": {"notes": ["Within 1.5 eV of the Fermi level the density of states, per eV and atom and averaged over about 0.1 eV, is highest (1.47) at −1.35 eV. It stays above half of that from −1.93 to −1.07 eV, which reaches beyond those 1.5 eV. Within 1.5 eV of the Fermi level it is lowest (0.22) at +1.15 eV."]}, "run_times": {"this_property": ["Our DFT code, r²SCAN single point with density of states, 2 runs (5 atoms, 9×9×9 k-mesh, 17×17×17 k-mesh for the density of states): 30 to 31 s each on 4 vCPUs (AMD EPYC).", "Of these, the runs added for the analysis of the shells (methods run: r²SCAN) used 2.0 vCPU-minutes.", "Of these, the runs added for the analysis of the Fermi level (methods run: r²SCAN) used 2.1 vCPU-minutes.", "A calculation may also rest on runs that weren't added for it."]}}